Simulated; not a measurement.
{"formula": "Ca2LaRuO6", "space_group": "P2_1/c", "property": "magnetic ground state among collinear orders", "method": {"name": "r²SCAN", "program": "dft", "known_error": "On insulators without a U in our tests, it told rightly whether a magnet has a net moment or is an antiferromagnet in 124 of 135, missed measured ordered moments by 0.4 μB on average, and gave an order to 9 of 22 that really have none. Its competing phases and elements may have used any of our builds. Put on one zero, their energies agreed within 0.13 meV per atom in nine of ten, but about one magnetic run in fifty ended in another state."}, "notes": ["The moments are spins alone, and a site's is that within a sphere whose radius is about 0.4 of its atom's shortest bond. That holds only a third to three quarters of a 4d or 5d ion's spin.", "A label such as O1 counts that element's sites, in the structure's order."], "caution": "Some of these results are doubtful; see the notes after them.", "structure": {"cell": {"a": 5.597, "b": 5.959, "c": 9.906, "beta": 124.62}, "sites": [["Ca", "4e", 0.2504, 0.0525, 0.736], ["La", "2a", 0, 0, 0], ["Ru", "2d", 0.5, 0, 0.5], ["O", "4e", 0.1571, 0.0733, 0.2791], ["O", "4e", 0.2567, 0.6701, 0.0454], ["O", "4e", 0.4196, 0.228, 0.0834]], "relaxed_in": "r²SCAN", "starting_structure": "a guess, made by putting other elements into a known structure and scaling its cell"}, "values": {"magnetic_order": "antiferromagnetic", "kind_of_order_is_decided_in_this_method": true, "net_moment_μB_per_formula_unit": 0.0, "site_moments_μB": {"Ru": [1.62, -1.62], "O1": [0.1, -0.1], "O2": [0.11, -0.11], "O3": [0.09, -0.09]}, "list_of_orders": [{"order": "the ground state's order (spins opposed in all of the Ru–Ru pairs at 5.60 Å, none at 5.76 Å, all at 5.78 Å and none at 5.96 Å)", "energy_meV_per_magnetic_atom": -18.8}, {"order": "spins opposed in all of the Ru–Ru pairs at 5.60 Å, half at 5.76 Å, half at 5.78 Å and all at 5.96 Å", "energy_meV_per_magnetic_atom": -16.3}, {"order": "spins opposed in all of the Ru–Ru pairs at 5.60 Å, half at 5.76 Å, half at 5.78 Å and none at 5.96 Å", "energy_meV_per_magnetic_atom": -15.7}, {"order": "spins opposed in none of the Ru–Ru pairs at 5.60 Å, all at 5.76 Å, all at 5.78 Å and none at 5.96 Å", "energy_meV_per_magnetic_atom": -14.7}, {"order": "parallel spins", "energy_meV_per_magnetic_atom": 0}]}, "ground_state": {"method": "r²SCAN", "program": "dft", "energy_above_hull_meV_per_atom": 83}, "notes_on_the_results": {"notes": ["By their coarse meshes of k-points, the list's energies can be several meV off.", "The crystal lies 83 meV per atom above another structure of this formula, one from the Materials Project in space group Pc.", "Spins are opposed in all of the Ru–Ru pairs at 5.60 Å and in none at 5.76 Å. The spins form alternating (1 0 −2) layers, 4.6 Å apart.", "This is the lowest state found from nine collinear starts. The list's distances and energies, per Ru, are from rougher runs with fewer k-points, on the structure relaxed from parallel spins. With the full k-points, and relaxed only where that promised a gain, this state lies 18.8 meV per Ru below parallel spins. Relaxing this order promised next to no gain, so its structure is the one to which the parallel start relaxed. The list leaves out further states, from −13.2 up.", "Without a U, the gap in r²SCAN of a compound with moments on an open d shell can be several times too narrow.", "The ground state leaves out spin–orbit coupling, which is strong on Ru, and can change or remove the moments, and with them the order and any gap."]}}